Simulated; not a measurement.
{"conductor": "Al3Ir (space group P6_3/mmc)", "space_group": "P6_3/mmc (194)", "shape": "a free-standing wire along [0001]", "atoms_in_the_bare_cut's_repeat": "Al12Ir4", "nominal_diameter_nm_at_r²SCAN's_lattice": 0.63, "series": ["The wires of Al3Ir (space group P6_3/mmc) along [0001]"], "about": "The ballistic conductance counts the channels that are open along the current, with the atoms at rest. It's the most that this perfect periodic structure could pass, with ideal contacts, and isn't a resistivity: a real line conducts far less once it's longer than a mean free path, and roughness can scatter its surface's states most.", "method": "Plane-wave PAW DFT in VASP, in r²SCAN, PBEsol, RPBE and PBEsol+SOC, at 450 eV, with the datasets Al and Ir, about 11 Å of vacuum and no dipole correction. The structure is r²SCAN's, and in PBEsol and RPBE it's scaled evenly to that method's own bulk volume, without being relaxed again. PBEsol+SOC adds spin–orbit coupling to PBEsol's converged potential, without further self-consistency. The self-consistent run, which gives the work function, has a Gaussian smearing of 0.06 eV, and k-points that span 60 Å or more. In its fixed potential we took the bands and their slopes at 25 k-points in r²SCAN, on a mesh that is 3 times as fine near the Fermi level. Our own script then continued each level linearly across its cell of that mesh, found the chemical potential at 300 K, and averaged the number of open channels over the electrons' energies. The bulk's values are calculated likewise, along the same direction. The nominal diameter and cross-section are those of a cylinder that holds the conductor's atoms at the bulk's mean volume for an atom. The excess energy is at 0 K, over as much of the bulk crystal as its atoms make. 1 fΩ m² is 10⁻¹⁵ Ω m², and one quantum is 77.5 µS.", "structure_found_by": "Of the round cuts of about this diameter through the crystal, we took the one that breaks the fewest bonds for its girth and keeps near the formula, by a count of bonds and not by DFT. It keeps r²SCAN's bulk lattice along its axis, in the shortest repeat. PBEsol relaxed all its atoms, both as cut and from a shaken start with no symmetry. The shaken one ended 2.315 eV lower, and r²SCAN then relaxed that. Longer repeats and other packings weren't searched, so it needn't be the lowest form, and a real wire might reconstruct or break up. r²SCAN's relaxation has 0.1 eV of smearing, and k-points that span 80 Å or more. With those it also tried a start with parallel moments and one with mixed signs. No moment of 0.1 μB stayed that lowers the cell by 3 meV, so the final runs start with no spin. r²SCAN was also searched again with its final run's settings, from parallel and mixed moments, and the lowest settled state is taken if it's over 3 meV lower, in that method alone and with no further relaxation. A gain of under 30 meV must also pass 3 meV on denser k-points. We also relaxed it once more from the start that gave r²SCAN's second state, but that didn't end clearly lower, so it isn't used.", "tests": "Our sums gave free electrons' exact conductance within 1% in one, two and three dimensions, but they can miscount at a node or a small gap, usually upwards, unless the mesh there is very fine. Several metals' bulk conductances are within about 1% of those that a second code, our DFT code, gave by another method, and CoSi's and CuAl2's within 3%. A finer mesh moved most tested bulks' by at most about 1%. In six wires, of Cu, Ru, Mo, NiAl, CoSi and NbAs, a cutoff of 600 eV, 5 Å more vacuum or denser k-points in the self-consistent run moved r²SCAN's conductance by at most 1.3%, its excess energy by 0.2% and its work function by 0.09 eV (2%). Two other settings matter more. ", "lab_check": "The conductance hasn't been checked against measurements. The work functions missed our check, on 24 clean faces of ten elements, in films of 1.5 nm or more, against Derry, Kern and Worth's recommended values (as arXiv:1902.07811 quotes them). On average r²SCAN's were 0.28 eV (5.9%) off, PBEsol's 0.20 eV (4.2%) and RPBE's 0.41 eV (8.7%), mostly too low, where our mark was 5%. Their changes between faces were 38 to 43% off, against a mark of 35%, though about 89% had the right sign.", "doubts": ["Some of these results are doubtful; see the notes after them."], "results": {"r²SCAN": {"ballistic_conductance_along": {"[0001]": {"in_quanta_of_2e2_over_h": 0.944, "per_area_of_the_cross_section_per_fOhm_m2": 0.232, "the_bulk's_per_fOhm_m2": 0.333, "over_the_bulk's": 0.696, "quanta_with_the_chemical_potential_shifted_by_eV": {"-0.2": 2.24, "-0.1": 2.58, "+0.1": 2.18, "+0.2": 1.68}, "conductivity_over_the_bulk's_if_all_states_had_one_lifetime": 0.443}}, "gap_eV": 0.06, "density_of_states_at_the_chemical_potential_per_eV_and_atom_of_the_conductor": 0.297, "the_bulk's_density_of_states": 0.224, "work_function_eV": 4.46, "excess_energy_eV_per_atom": 1.068, "excess_energy_per_nominal_surface_J_m2": 1.78, "another_state_of_the_spins": {"from": "larger starting moments", "moments_muB": {"least": 0.0, "most": 0.12, "sum": 0.3}, "check": "With k-points that span 150 Å, starting from larger moments lowered the cell by -0.21 meV at best, perhaps in another state. That is under 3 meV, so the relaxation's own state is kept.", "conductance_per_area_per_fOhm_m2": {"[0001]": 0.593}}}, "PBEsol": {"lengths_scaled_by": 0.9998, "ballistic_conductance_along": {"[0001]": {"in_quanta_of_2e2_over_h": 1.02, "per_area_of_the_cross_section_per_fOhm_m2": 0.251, "the_bulk's_per_fOhm_m2": 0.392, "over_the_bulk's": 0.64, "quanta_with_the_chemical_potential_shifted_by_eV": {"-0.2": 2.42, "-0.1": 2.64, "+0.1": 2.57, "+0.2": 1.88}, "conductivity_over_the_bulk's_if_all_states_had_one_lifetime": 0.383}}, "gap_eV": 0.07, "density_of_states_at_the_chemical_potential_per_eV_and_atom_of_the_conductor": 0.305, "the_bulk's_density_of_states": 0.249, "work_function_eV": 4.45, "excess_energy_eV_per_atom": 1.087, "excess_energy_per_nominal_surface_J_m2": 1.81}, "RPBE": {"lengths_scaled_by": 1.0118, "ballistic_conductance_along": {"[0001]": {"in_quanta_of_2e2_over_h": 1.04, "per_area_of_the_cross_section_per_fOhm_m2": 0.249, "the_bulk's_per_fOhm_m2": 0.377, "over_the_bulk's": 0.661, "quanta_with_the_chemical_potential_shifted_by_eV": {"-0.2": 2.33, "-0.1": 2.63, "+0.1": 2.56, "+0.2": 1.77}, "conductivity_over_the_bulk's_if_all_states_had_one_lifetime": 0.418}}, "gap_eV": 0.07, "density_of_states_at_the_chemical_potential_per_eV_and_atom_of_the_conductor": 0.323, "the_bulk's_density_of_states": 0.251, "work_function_eV": 4.33, "excess_energy_eV_per_atom": 0.884, "excess_energy_per_nominal_surface_J_m2": 1.44}, "PBEsol+SOC": {"lengths_scaled_by": 0.9998, "ballistic_conductance_along": {"[0001]": {"in_quanta_of_2e2_over_h": 1.54, "per_area_of_the_cross_section_per_fOhm_m2": 0.378, "the_bulk's_per_fOhm_m2": 0.379, "over_the_bulk's": 1.0, "quanta_with_the_chemical_potential_shifted_by_eV": {"-0.2": 2.22, "-0.1": 2.46, "+0.1": 1.94, "+0.2": 1.51}, "conductivity_over_the_bulk's_if_all_states_had_one_lifetime": 0.747}}, "density_of_states_at_the_chemical_potential_per_eV_and_atom_of_the_conductor": 0.462, "the_bulk's_density_of_states": 0.254}}, "agreement_on_the_conductance_per_area": {"[0001]": {"range_across_methods_as_percent_of_their_mean": 53, "it_is": "within 3% of the bulk's in at least one method"}}, "inside_the_wire": {"about": "In r²SCAN. The shares of the conductance along [0001] weigh each state by its projections on the atoms' spheres, which favour d orbitals.", "a_bond_joins_atoms_of_the_ideal_cut_within_A": 3.06, "percent_of_the_bulk's_bonds_lost": 43, "mean_change_in_a_bond's_length_percent": 3.1, "widest_distance_across_between_nuclei_A": 5.1, "percent_of_atoms_that_lost_a_bond": 100, "percent_of_the_conductance_on_those": 100}, "structure_in_r²SCAN": {"repeat_A": [[7.7377, 0.0, 0.0]], "currents'_directions": {"[0001]": [1.0, 0.0, 0.0]}, "atoms_A": [["Al", 0.905, 4.587, 7.61], ["Al", 3.435, 4.565, 7.608], ["Ir", 6.039, 4.372, 7.563], ["Al", 3.494, 3.833, 4.814], ["Al", 7.367, 2.34, 6.729], ["Ir", 2.177, 2.511, 6.499], ["Al", 0.856, 3.831, 4.815], ["Al", 6.043, 3.822, 4.712], ["Al", 2.143, 2.3, 8.857], ["Al", 4.723, 2.333, 6.723], ["Al", 4.75, 6.003, 5.864], ["Al", 7.335, 6.007, 5.846], ["Ir", 2.173, 5.69, 5.792], ["Al", 4.735, 4.359, 9.819], ["Al", 7.347, 4.322, 9.82], ["Ir", 2.17, 4.414, 9.745]]}, "notes_on_the_results": {"doubts": ["An atom moved by 2.2 Å from the ideal cut, so this has partly rebuilt itself, and may no longer have the named faces or the crystal's packing.", "In r²SCAN, PBEsol and RPBE it has a gap, so only thermal carriers conduct, and their number is very unsure, as these functionals usually underestimate gaps. The work function is then counted from within that gap.", "In r²SCAN two starts ended in different states of the spins. ", "In PBEsol+SOC the conductance changes by over half within 0.1 eV of the chemical potential, so a small error in the levels would move it much."]}, "run_times": ["r²SCAN relaxation of a bulk crystal, in VASP, 2 runs (8 atoms): 83 to 162 s each on 16 vCPUs (AMD EPYC, Intel Xeon).", "r²SCAN bands of a bulk crystal, in VASP (8 atoms): 291 s on 32 vCPUs (AMD EPYC).", "PBEsol relaxation of a bulk crystal, in VASP, 2 runs (8 atoms): 23 to 60 s each on 16 vCPUs (AMD EPYC, Intel Xeon).", "PBEsol bands of a bulk crystal, in VASP (8 atoms): 120 s on 32 vCPUs (Intel Xeon).", "RPBE relaxation of a bulk crystal, in VASP, 2 runs (8 atoms): 17 to 88 s each on 16 vCPUs (AMD EPYC).", "RPBE bands of a bulk crystal, in VASP (8 atoms): 118 s on 32 vCPUs (AMD EPYC).", "PBEsol bands with spin–orbit coupling of a bulk crystal, in VASP (8 atoms): 582 s on 32 vCPUs (Intel Xeon).", "PBEsol relaxation of a wire, in VASP, which ended unfinished, 2 runs (16 atoms): 299 to 333 s each on 32 vCPUs (AMD EPYC).", "PBEsol relaxation of a wire, in VASP, 2 runs (16 atoms): 128 to 200 s each on 32 vCPUs (AMD EPYC).", "r²SCAN relaxation of a wire, in VASP (16 atoms): 660 s on 32 vCPUs (Intel Xeon).", "r²SCAN single point of a wire, in VASP, 7 runs (16 atoms): 156 to 551 s each on 32 vCPUs (AMD EPYC, Intel Xeon).", "r²SCAN bands of a wire, in VASP, 2 runs (16 atoms): 306 to 1,036 s each on 32 vCPUs (AMD EPYC).", "r²SCAN single point of a bulk crystal, in VASP (8 atoms): 145 s on 16 vCPUs (AMD EPYC).", "PBEsol bands of a wire, in VASP (16 atoms): 269 s on 32 vCPUs (AMD EPYC).", "PBEsol single point of a bulk crystal, in VASP (8 atoms): 29 s on 16 vCPUs (AMD EPYC).", "RPBE bands of a wire, in VASP (16 atoms): 248 s on 32 vCPUs (Intel Xeon).", "RPBE single point of a bulk crystal, in VASP (8 atoms): 32 s on 16 vCPUs (AMD EPYC).", "PBEsol bands with spin–orbit coupling of a wire, in VASP (16 atoms): 875 s on 32 vCPUs (AMD EPYC).", "r²SCAN relaxation and then bands of a wire, in VASP (16 atoms): 2,204 s on 32 vCPUs (AMD EPYC)."]}